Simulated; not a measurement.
{"formula": "K5NaO2Cl2", "space_group": "Amm2", "property": "Bader charges", "method": {"name": "r²SCAN+rVV10, with Bader's analysis of the density", "program": "our DFT code", "known_error": "In our tests on over 100 crystals, our DFT code's and VASP's mean charges of an element differed by 0.01 e in the median, and by about 0.3 e at most, in perchlorates, where our DFT code's match a calculation with all the electrons."}, "notes": ["A Bader charge is not an oxidation state: in a salt it's usually smaller, and in an alloy it also counts how the atoms share the space.", "Our own script averages the atoms' charges, and gives any maximum of the density on a bond between two like atoms of a non-metal or metalloid to those atoms.", "The remaining notes are on the crystal's structure and ground state.", "The gap in r²SCAN+rVV10 is typically 20 to 30% too narrow, by our tests."], "structure": {"cell": {"a": 5.191, "b": 9.342, "c": 10.084}, "sites": [["K", "2a", 0, 0, 0], ["K", "4d", 0, 0.1956, 0.2965], ["K", "4e", 0.5, 0.2325, 0.544], ["Na", "2a", 0, 0, 0.6073], ["O", "4d", 0, 0.2275, 0.5499], ["Cl", "2b", 0.5, 0, 0.2574], ["Cl", "2b", 0.5, 0, 0.801]], "relaxed_in": "r²SCAN+rVV10", "starting_structure": "a calculated one, made by putting other elements into a structure from the Materials Project or the Crystallography Open Database and relaxing it with the learned potential PET-OMat"}, "values": {"mean_charges_e": {"K": 0.8, "Na": 0.83, "O": -1.54, "Cl": -0.87}, "mean_basin_volumes_Å3": {"K": 21.7, "Na": 11.3, "O": 22.1, "Cl": 40.2}}, "ground_state": {"method": "r²SCAN+rVV10", "program": "our DFT code", "energy_above_hull_meV_per_atom": 36, "magnetic_order": "none"}, "run_times": {"this_property": ["Our DFT code, r²SCAN+rVV10 single point with Bader charges (10 atoms, 160 k-points): 21 s on 4 vCPUs (Intel Xeon)."]}}